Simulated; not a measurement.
{"material": "PtSeS on Mo₀.₂₅W₀.₇₅Te₂", "family": "stacked monolayers of transition-metal dichalcogenides", "design": {"first": "Mo0.25W0.75Te2", "second": "PtSeS"}, "what": "The band offsets of one monolayer on another. The barrier for an electron is the second sheet's conduction edge less the first's, and for a hole the first's valence edge less the second's. Where a sheet's two faces are of different elements, the one named last faces the other sheet. A polar sheet's free structure may be given either way up. No sheet's stability was tested. Structures are Cartesian, in Å.", "method": "Each free sheet is relaxed in r²SCAN+rVV10 within its structure type, after a rough relaxation in PBEsol. Its band edges against the vacuum are HSE06's, with r²SCAN's shift by spin–orbit coupling. A slightly strained common cell, relaxed in r²SCAN+rVV10, adds the dipole that joining makes. It stands for a twisted or incommensurate stack, on which the spacing and binding depend. The sheets' mixing of states and screening of each other are left out, as are excitons, and an alloy is one ordered cell. All is in VASP, without spin polarisation.", "check_against_measurements": {"summary": "Five measured barriers for electrons, all between dichalcogenides of Mo, W or Pt, were missed by 0.07 eV on average, and the difference between two that share a sheet by 0.13 eV, against 0.29 for predicting no change. Three are differences of excitons' energies that neglect their binding, so are probably too small (Baranowski 2017, Catanzaro 2023, Zhao 2024), one is converted from a valence offset (Li 2021, with Goryca 2019's gaps), and the only one from tunnelling spectra was missed by 0.26 eV (Zhang 2025). No polar sheet, no sheet of Zr, Hf or Pd, and no gap or binding energy was checked.", "properties": {"barrier for electrons": {"bar": "missed, with only five measured junctions and four independent changes, where it asks for six of each (their error in a change was 0.13 eV, against 0.29 for predicting none)", "least_change_taken_as_resolved": "0.3 eV"}}, "failed": {"barrier for holes": "an error in a change of 1.12 eV, against a bar of 0.35 and 1.07 for predicting no change, mostly through three doubtful measurements among nine"}}, "warnings": ["The telluride alloy is in its prismatic form. Grown crystals with over about 8% of W are distorted semimetals instead (Rhodes et al., arXiv:1610.02480)."], "first": {"name": "Mo0.25W0.75Te2", "formula": "MoW3Te8", "structure_type": "trigonal prisms, with the metals ordered in a 2×2 cell", "edges_against_the_facing_vacuum_eV": {"r2SCAN": {"valence": -4.885, "conduction": -3.723}, "HSE06": {"valence": -5.062, "conduction": -3.582}, "HSE06_with_spin_orbit_shift": {"valence": -4.825, "conduction": -3.601}}, "edges_in_this_cell's_zone": ["K", "K"], "gap_eV": 1.223, "least_direct_gap_eV": 1.223, "vacuum_rise_from_far_to_facing_side_eV": -0.0, "before_relaxing": {"symbols": ["Te", "Mo", "Te", "Te", "W", "Te", "Te", "W", "Te", "Te", "W", "Te"], "cell": [[7.1788, 0.0, 0.0], [-3.5894, 6.217023, 0.0], [0.0, 0.0, 17.58497]], "positions": [[0.0, 2.072341, 7.0], [0.0, 0.0, 8.792485], [0.0, 2.072341, 10.58497], [-1.7947, 5.180853, 7.0], [-1.7947, 3.108512, 8.792485], [-1.7947, 5.180853, 10.58497], [3.5894, 2.072341, 7.0], [3.5894, 0.0, 8.792485], [3.5894, 2.072341, 10.58497], [1.7947, 5.180853, 7.0], [1.7947, 3.108512, 8.792485], [1.7947, 5.180853, 10.58497]]}, "relaxed": {"symbols": ["Te", "Mo", "Te", "Te", "W", "Te", "Te", "W", "Te", "Te", "W", "Te"], "cell": [[7.085691, 0.0, 0.0], [-3.542846, 6.136389, 0.0], [0.0, 0.0, 17.596653]], "positions": [[-0.0, 2.044153, 7.0], [-0.0, 0.0, 8.798326], [-0.0, 2.044153, 10.596653], [-1.772557, 5.114312, 7.0], [-1.767593, 3.070406, 8.798326], [-1.772557, 5.114312, 10.596653], [3.542846, 2.045463, 7.002985], [-0.0, 6.131966, 8.798326], [3.542846, 2.045463, 10.593668], [1.772557, 5.114312, 7.0], [1.767593, 3.070406, 8.798326], [1.772557, 5.114312, 10.596653]]}}, "second": {"name": "PtSeS", "formula": "PtSeS", "structure_type": "octahedra, like CdI₂", "edges_against_the_facing_vacuum_eV": {"r2SCAN": {"valence": -6.623, "conduction": -4.838}, "HSE06": {"valence": -6.923, "conduction": -4.655}, "HSE06_with_spin_orbit_shift": {"valence": -6.786, "conduction": -4.675}}, "edges_in_this_cell's_zone": ["Γ", "0.45 Å⁻¹ from Γ"], "gap_eV": 2.111, "least_direct_gap_eV": 2.29, "vacuum_rise_from_far_to_facing_side_eV": 0.744, "before_relaxing": {"symbols": ["S", "Pt", "Se"], "cell": [[3.4463, 0.0, 0.0], [-1.72315, 2.984583, 0.0], [0.0, 0.0, 16.970596]], "positions": [[-0.0, 1.989722, 7.0], [0.0, 0.0, 8.359818], [1.72315, 0.994861, 9.970596]]}, "relaxed": {"symbols": ["S", "Pt", "Se"], "cell": [[3.606292, 0.0, 0.0], [-1.803146, 3.12314, 0.0], [0.0, 0.0, 16.576884]], "positions": [[-0.0, 2.082093, 7.0], [-0.0, 0.0, 8.224162], [1.803146, 1.041047, 9.576884]]}}, "alignment": "type II, with electrons in PtSeS and holes in Mo₀.₂₅W₀.₇₅Te₂, 0.38 eV apart", "barriers_from_first_into_second_eV": {"electron": -0.847, "hole": 1.735}, "stack": {"principal_strains": [[0.0302, 0.0302], [-0.0277, -0.0277]], "spacing_A": 3.58, "rigid_binding_meV_per_A2": 16.13, "rise_of_second_sheet_by_the_dipole_eV": 0.227, "before_relaxing": {"symbols": ["Te", "Mo", "Te", "Te", "W", "Te", "Te", "W", "Te", "Te", "W", "Te", "Te", "Mo", "Te", "Te", "W", "Te", "Te", "W", "Te", "Te", "W", "Te", "Te", "Mo", "Te", "Te", "W", "Te", "Te", "W", "Te", "Te", "W", "Te", "S", "Pt", "Se", "S", "Pt", "Se", "S", "Pt", "Se", "S", "Pt", "Se", "S", "Pt", "Se", "S", "Pt", "Se", "S", "Pt", "Se", "S", "Pt", "Se", "S", "Pt", "Se", "S", "Pt", "Se", "S", "Pt", "Se", "S", "Pt", "Se", "S", "Pt", "Se"], "cell": [[12.642992, 0.0, 0.0], [-6.321497, 10.949152, 0.0], [0.0, 0.0, 23.665537]], "positions": [[2.105816, 7.299434, 7.0], [-0.0, 7.299435, 8.798326], [2.105816, 7.299434, 10.596653], [5.268587, 9.125461, 7.0], [3.163026, 9.120348, 8.798326], [5.268587, 9.125461, 10.596653], [2.107165, 3.649717, 7.002985], [6.316939, 7.299434, 8.798326], [2.107165, 3.649717, 10.593668], [5.268587, 5.473407, 7.0], [3.163026, 5.478521, 8.798326], [5.268587, 5.473407, 10.596653], [2.105816, -0.0, 7.0], [0.0, 0.0, 8.798326], [2.105816, -0.0, 10.596653], [5.268588, 1.826027, 7.0], [3.163026, 1.820913, 8.798326], [5.268588, 1.826027, 10.596653], [-4.214331, 7.299434, 7.002985], [6.31694, -1e-06, 8.798326], [-4.214331, 7.299434, 10.593668], [-1.052909, 9.123124, 7.0], [-3.15847, 9.128238, 8.798326], [-1.052909, 9.123124, 10.596653], [8.427312, 3.649717, 7.0], [6.321496, 3.649717, 8.798326], [8.427312, 3.649717, 10.596653], [-1.052909, 5.475744, 7.0], [-3.15847, 5.47063, 8.798326], [-1.052909, 5.475744, 10.596653], [8.428661, -1e-06, 7.002985], [-0.004557, 3.649717, 8.798326], [8.428661, -1e-06, 10.593668], [-1.052909, 1.82369, 7.0], [9.484522, 1.828804, 8.798326], [-1.052909, 1.82369, 10.596653], [9.062841, 1.29299, 14.088653], [10.521647, 2.696727, 15.312815], [8.576571, 3.258222, 16.665537], [6.631496, 3.819718, 14.088653], [8.090303, 5.223455, 15.312815], [6.145227, 5.784949, 16.665537], [5.658958, 0.450748, 14.088653], [7.117765, 1.854485, 15.312815], [5.172689, 2.41598, 16.665537], [4.200151, 6.346445, 14.088653], [5.658958, 7.750182, 15.312815], [3.713882, 8.311677, 16.665537], [3.227614, 2.977475, 14.088653], [4.68642, 4.381212, 15.312815], [2.741344, 4.942707, 16.665537], [-4.066421, 10.557657, 14.088653], [3.713882, 1.012242, 15.312815], [1.768806, 1.573737, 16.665537], [1.768807, 8.873172, 14.088653], [3.227613, 10.276909, 15.312815], [1.282537, 10.838404, 16.665537], [0.796269, 5.504202, 14.088653], [2.255075, 6.90794, 15.312815], [0.309999, 7.469434, 16.665537], [-0.176269, 2.135233, 14.088653], [1.282538, 3.53897, 15.312815], [-0.662538, 4.100465, 16.665537], [5.172689, 9.715415, 14.088653], [0.31, 0.17, 15.312815], [11.007916, 0.731495, 16.665537], [-1.635076, 8.03093, 14.088653], [-0.176269, 9.434667, 15.312815], [-2.121345, 9.996162, 16.665537], [10.035379, 4.66196, 14.088653], [-1.148807, 6.065697, 15.312815], [-3.093883, 6.627192, 16.665537], [7.604034, 7.188687, 14.088653], [-3.580152, 8.592425, 15.312815], [7.117764, 9.153919, 16.665537]]}, "relaxed": {"symbols": ["Te", "Mo", "Te", "Te", "W", "Te", "Te", "W", "Te", "Te", "W", "Te", "Te", "Mo", "Te", "Te", "W", "Te", "Te", "W", "Te", "Te", "W", "Te", "Te", "Mo", "Te", "Te", "W", "Te", "Te", "W", "Te", "Te", "W", "Te", "S", "Pt", "Se", "S", "Pt", "Se", "S", "Pt", "Se", "S", "Pt", "Se", "S", "Pt", "Se", "S", "Pt", "Se", "S", "Pt", "Se", "S", "Pt", "Se", "S", "Pt", "Se", "S", "Pt", "Se", "S", "Pt", "Se", "S", "Pt", "Se", "S", "Pt", "Se"], "cell": [[12.642992, 0.0, 0.0], [-6.321497, 10.949152, 0.0], [0.0, 0.0, 23.794402]], "positions": [[2.108084, 7.298775, 7.002146], [0.000434, 7.299546, 8.763143], [2.109374, 7.296986, 10.527092], [5.267311, 9.123249, 7.000229], [3.162524, 9.117223, 8.760523], [5.268356, 9.116531, 10.514948], [2.106919, 3.65024, 7.005981], [6.316431, 7.297045, 8.758949], [2.102693, 3.651166, 10.520045], [5.266831, 5.475219, 7.001586], [3.164003, 5.479335, 8.764096], [5.271997, 5.472157, 10.524895], [2.107998, 0.000255, 7.0], [-0.001653, -2.6e-05, 8.758241], [2.106861, 0.005157, 10.512613], [5.267705, 1.823902, 7.001545], [3.164476, 1.82209, 8.759446], [5.266811, 1.828872, 10.525545], [8.429147, 7.299308, 7.005127], [-0.005629, 10.950786, 8.762711], [8.435296, 7.300552, 10.513928], [-1.053428, 9.125374, 7.001685], [-3.155511, 9.130989, 8.758862], [-1.051596, 9.130951, 10.523724], [8.429837, 3.650202, 7.001711], [6.322471, 3.649714, 8.760773], [8.429844, 3.647993, 10.527451], [-1.054232, 5.474015, 7.00211], [-3.15674, 5.46834, 8.762812], [-1.054535, 5.47441, 10.527078], [2.106911, 10.948815, 7.005852], [-0.007937, 3.650142, 8.761392], [2.105571, 10.946882, 10.520994], [11.588803, 1.825752, 7.00071], [9.48323, 1.829776, 8.759967], [11.581019, 1.823514, 10.519485], [9.064757, 1.296099, 14.098047], [10.521856, 2.696747, 15.373533], [8.576931, 3.257782, 16.791223], [6.629692, 3.818981, 14.09596], [8.089689, 5.222114, 15.372712], [6.145171, 5.785057, 16.792538], [5.661374, 0.445688, 14.098349], [7.117786, 1.854339, 15.371365], [5.173763, 2.416929, 16.791969], [4.195811, 6.350003, 14.099753], [5.65787, 7.750702, 15.377021], [3.710964, 8.312193, 16.793687], [3.229968, 2.975458, 14.10037], [4.687213, 4.381318, 15.372727], [2.742373, 4.944734, 16.793806], [-4.064377, 10.551731, 14.112423], [3.715631, 1.012108, 15.374525], [1.770944, 1.575251, 16.793202], [1.767045, 8.875873, 14.098577], [3.226172, 10.27858, 15.376287], [1.280281, 10.838524, 16.792956], [0.797892, 5.504331, 14.096437], [2.254639, 6.908761, 15.373129], [0.309186, 7.468242, 16.794402], [-0.169835, 2.139354, 14.104922], [1.284117, 3.539498, 15.374273], [-0.660579, 4.099829, 16.793704], [5.171702, 9.721756, 14.110564], [0.310047, 0.171036, 15.378763], [11.007069, 0.732509, 16.793547], [-1.636768, 8.025004, 14.102664], [-0.176491, 9.434267, 15.374465], [-2.120873, 9.995317, 16.793032], [-2.606633, 4.66282, 14.098121], [-1.148724, 6.064391, 15.37428], [-3.093489, 6.623779, 16.793709], [7.596158, 7.188072, 14.106027], [-3.580106, 8.590538, 15.378298], [7.117422, 9.153658, 16.793821]]}}, "run_times": ["r²SCAN+rVV10 relaxation of a free sheet in VASP, on 5×5 k-points (12 atoms): 1,601 s on 16 vCPUs (AMD EPYC).", "r²SCAN and HSE06 bands of a free sheet in VASP, on 6×6 k-points (12 atoms): 385 s on 60 vCPUs (Intel Xeon).", "r²SCAN bands of a free sheet with spin–orbit coupling in VASP, on 6×6 k-points (12 atoms): 180 s on 60 vCPUs (Intel Xeon).", "r²SCAN+rVV10 relaxation of a free sheet in VASP, on 9×9 k-points (3 atoms): 334 s on 16 vCPUs (Intel Xeon).", "r²SCAN and HSE06 bands of a free sheet in VASP, on 18×18 k-points (3 atoms): 274 s on 16 vCPUs (AMD EPYC).", "r²SCAN bands of a free sheet with spin–orbit coupling in VASP, on 36×36 k-points (3 atoms): 374 s on 16 vCPUs (Intel Xeon).", "r²SCAN+rVV10 search for the stack's spacing in VASP, on 2×2 k-points (75 atoms): 4,714 s on 60 vCPUs (AMD EPYC).", "r²SCAN+rVV10 relaxation of the stack in VASP, on 2×2 k-points (75 atoms): 1,960 s on 60 vCPUs (AMD EPYC).", "r²SCAN+rVV10 energy and dipole of the stack in VASP, on 2×2 k-points (75 atoms): 836 s on 60 vCPUs (AMD EPYC).", "r²SCAN+rVV10 energy and dipole of the stack's lower sheet in VASP, on 2×2 k-points (36 atoms): 567 s on 60 vCPUs (AMD EPYC).", "r²SCAN+rVV10 energy and dipole of the stack's upper sheet in VASP, on 2×2 k-points (39 atoms): 890 s on 60 vCPUs (AMD EPYC)."]}